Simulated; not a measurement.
{"title": "H₂O₂ breaking the last Si–Si back bond of (*Si)Si(OH)₃, on Si(110), with one H on each top Si atom (after 2 H₂O)", "sort": "cleavage of the last back bond", "process": "chemical etching, by neutral molecules or atoms in a vacuum, with no ions, light or solvent", "equation": "(*Si)Si(OH)₃ + H₂O₂(g) → *Si(OH) + Si(OH)₄(g)", "notation": "A star marks an atom that is bound to the rest of the solid, a dot a dangling bond, and (g) one molecule or atom in the gas.", "surface": "Si(110), with one H on each top Si atom. On the reacting Si atom, OH took the place of H. The surface had already been through (*Si)(*SiH)₂Si(OH) + H₂O(g) → (*Si)(*SiH)Si(OH)₂ + *SiH₂. Then came (*Si)(*SiH)Si(OH)₂ + H₂O(g) → (*Si)Si(OH)₃ + *SiH₂. Each earlier step gave the lowest such product that a search found, whatever its barrier.", "molecules": ["H₂O₂, hydrogen peroxide"], "series": [{"series": "A molecule breaks one of a surface atom's bonds (the proton's relay: none; the surface: Si(110), with one H on each top Si atom; the site: 1; the bond: to *Si (a back bond); the atom's end groups: (OH)₃; the atom's bonds to the solid: 1; the earlier steps: 2 × H₂O)", "what_changes": "the etchant", "here": "H₂O₂"}, {"series": "A molecule breaks one of a surface atom's bonds (the etchant: H₂O₂; the proton's relay: none; the atom's end groups: (OH)₃; the atom's bonds to the solid: 1; the earlier steps: 2 × H₂O; the kind of bond: one to the solid)", "what_changes": "the surface and its site", "here": "Si(110), with one H on each top Si atom; site 1; (*Si)Si(OH)₃; bond to *Si (a back bond)"}, {"series": "A molecule breaks one of a surface atom's bonds (the etchant: H₂O₂; the proton's relay: none; the surface: Si(110), with one H on each top Si atom; the site: 1; the atom's end groups at first: (OH); the kind of bond: one to the solid; the earlier steps' gas: H₂O)", "what_changes": "the number of earlier steps on that atom, and where an atom has unlike bonds the one that breaks", "here": "2, (*Si)Si(OH)₃, bond to *Si (a back bond)"}], "method": {"slab": "The slab was cut from the bulk crystal, with 5 atomic layers and an H-capped back. The lowest layer and its H are held. For this record DFT relaxed all but the 24 held atoms of the slab's 91 (Si₆₀H₂₈O₃), in a periodic cell of 11.53 by 10.87 Å at 90° (1.25 nm²) that is 27.5 Å high. The cell's sides and the held atoms' places were set beforehand, with our DFT code, another plane-wave PAW code.", "dft": "Plane-wave PAW DFT in VASP 6.6.1, with a cutoff of 500 eV, a 2×2 mesh of k-points shifted from Γ by 0.5 and 0.5 of a step, Gaussian smearing of 0.01 eV and a dipole correction. Each gas is one molecule in a box, at the same cutoff. The PAW datasets are VASP's H_GW, O_GW_new and Si, whose projectors are applied in real space on slabs. Structures were converged on r²SCAN+rVV10's own forces, to 0.03 eV/Å unless a doubt says otherwise, by our optimiser, in which a learned potential only chooses the next point. Each energy is then a single point from a fresh start, with its total moment held at a whole number. Where a closed shell on a slab had orbitals that polarise easily, or a narrow gap, a start with opposed moments was tried too, and a triplet if that won, if the gap was narrow or, in r²SCAN+rVV10, if one atom had filled and empty levels close together. A molecule with a small gap was tried at other total moments. Other methods began from r²SCAN+rVV10's moments, and on a slab kept an open shell's total. The lowest state is given, and that search can miss a lower one. The values in HSE06-D3(BJ), rev-vdW-DF2 and RPBE are such single points on r²SCAN+rVV10's structures, and not those methods' own minima or saddles. RPBE has no dispersion term, so can put a state that dispersion binds, as it does a large adsorbed molecule, far too high. Short launches in RPBE start each run, seed its spins, and print the charges of r²SCAN+rVV10's orbitals, which they then hold still. Their energies and forces, of which VASP can warn, aren't used. HSE06's exact exchange is on VASP's coarser grid (PRECFOCK = Fast), which by an estimate puts about 1% of such cases off by 0.02 to 0.05 eV, or over 10% of a small value.", "search": "Paths were searched with the potential PET-MAD (PET-MAD-S 1.6, learned from r²SCAN without spin), with D3(BJ) added. From 1 choice of reacting atoms it relaxed 112 poses with the bonds half made, tried to climb from 18 of them to saddles, and drove the bonds from 10 other starts, and found 3 paths, repeats included. One of the lowest paths was then tried in DFT. Each saddle has a negative curvature in DFT, and was followed down on both sides. A lower path, or another reaction altogether, may exist. Any barrier between the gas and the path's start wasn't searched for in DFT. Beside those counts, a second search from 33 new starts, with another learned potential, offered DFT no further path. Paths that begin after some other reaction were refused. The lowest product was also sought by a second search, from new starts.", "clusters": "A value “on a cluster” is the slab's in HSE06-D3(BJ), plus the named method's less HSE06-D3(BJ)'s on H14O5Si5, which is cut from each structure around the reacting atoms, with H on its 9 cut bonds. A gas is its own cluster. Those runs are PySCF's, all-electron and scalar-relativistic (X2C), with density fitting and no counterpoise correction. The functionals are in x2c-TZVPPall with added diffuse functions, and the VV10 and rVV10 terms are evaluated on densities that were converged without them. CCSD(T) is on restricted Hartree–Fock orbitals in x2c-TZVPPall, with a frozen core, and without the empty natural orbitals that MP2 and HSE06 hardly fill. MP2 adds those orbitals and the step to x2c-QZVPPall with diffuse functions, without extrapolating. Whatever the cluster leaves out, such as most of a molecule's binding by dispersion, stays the hybrid's. As a test of the cut, the change from r²SCAN+rVV10 to HSE06-D3(BJ) in the barrier differs by 0.04 eV between cluster and slab, or 4% of that value. In six steps of deposition, ωB97M-V's values on a cluster lay a mean 0.07 eV (6%) from its values on the whole slab in our DFT code, mostly binding more, and 0.19 eV (25%) for one adsorption.", "zero_point_terms": "They are harmonic, from the vibrations of 15 atoms at and around the reacting bonds, with all the others held. DFT's are from central differences of 0.03 Å, which soften the turning of an X–H, so that a free H₂'s or HF's reads up to about 200i cm⁻¹. "}, "known_errors": ["Where 17 saddles from the same search were set against experiments, mostly for small molecules on silicon and metals, r²SCAN+rVV10's energy from the gas was off by 0.38 eV on average (70% of their mean size), and too low in 16. Against seven measured activation energies of eliminations from silanes, halodisilanes and germanes in the gas, r²SCAN+rVV10 with zero-point terms was off by 0.18 eV on average (8%), and missed our mark on the changes between like reactions (0.28 eV off, or about 100% of their mean size). On those molecules ωB97M-V (7%) and CCSD(T) (5%) met our marks. The highest step of one atom's removal didn't predict the measured activation energies of eight whole etches of Si and SiO₂, and missed our mark. Three of those, all by halogens or their atoms, had a stage for which no path to a stable product was found, and the other five were off by 0.8 eV on average (about 80%). These checks, and any counts of repeated searches, are from calculations in our DFT code, another code. The quickest 26 of 28 steps that were searched afresh in both codes had the same sort of outcome, though in one a search found only a part of the path. Their r²SCAN+rVV10 barriers and other energies differed by a mean 0.018 eV (under 2%), and by at most 0.05 eV but for two reaction energies (0.13 and 0.28 eV), whose searches probably found different products. The other 2 weren't compared.", "In a random 44 steps with a whole barrier, a harder search from another seed moved that by a mean 0.04 eV (3%), and lowered no highest saddle by over 0.05 eV, but in two it found only a barrier 0.3 or 0.5 eV (5 or 48%) higher. Of eight with a partial or stray path, it lowered one by 1.05 eV (75% of those barriers' mean). Of 11 with no barrier, it gave a saddle in one. ", "Energies are electronic ones, extrapolated to no smearing, with no zero-point, thermal or entropy terms and no spin–orbit coupling. They hold for this slab and coverage, and the slab's size wasn't varied for this case.", "A surface that earlier steps prepared may not be in its lowest form. ", "The earlier steps leave the group in a pit, where its neighbours' new atoms can press on it, and its leaving relieves that strain. "], "doubts": ["In this step both of the molecule's halves form new bonds. A step in which one atom is taken and the rest escapes as a radical wasn't searched, and may be easier."], "reacting_bonds": {"mechanism_searched": "The reacting Si atom gains OH, and the Si atom from which it parts gains OH.", "site_and_mechanism": "directly", "bonds_to_form": ["Si49–O92", "Si46–O93"], "bonds_to_break": ["O92–O93", "Si49–Si46"]}, "outcome": "One saddle was found on the path.", "values": [{"quantity": "barrier", "definition": "The energy of the saddle less that of the path's start.", "eV": {"r²SCAN+rVV10": 1.06, "CCSD(T) on a cluster": 1.29, "HSE06-D3(BJ)": 1.29, "rev-vdW-DF2": 1.04, "RPBE": 1.38, "ωB97M-V on a cluster": 1.34}, "agreement": "The slab's 3 methods with dispersion span 0.25 eV, or 24% of r²SCAN+rVV10's value.", "zero_point_term_to_add_eV": {"r²SCAN+rVV10": -0.03}}, {"quantity": "saddle's energy from the gas", "definition": "The energy of the saddle less that of the reactants apart. It's negative where the saddle lies below the gas's level.", "eV": {"r²SCAN+rVV10": 0.5, "CCSD(T) on a cluster": 0.79, "HSE06-D3(BJ)": 0.78, "rev-vdW-DF2": 0.51, "RPBE": 1.22, "ωB97M-V on a cluster": 0.83}, "agreement": "The slab's 3 methods with dispersion agree on the sign, and span 0.28 eV, or 56% of r²SCAN+rVV10's value. RPBE, without dispersion, has the same sign as r²SCAN+rVV10.", "zero_point_term_to_add_eV": {"r²SCAN+rVV10": 0.04}}, {"quantity": "reverse barrier", "definition": "The energy of the saddle less that of the path's end.", "eV": {"r²SCAN+rVV10": 7.81, "CCSD(T) on a cluster": 8.09, "HSE06-D3(BJ)": 7.79, "rev-vdW-DF2": 7.4, "RPBE": 8.22, "ωB97M-V on a cluster": 8.11}, "agreement": "The slab's 3 methods with dispersion span 0.41 eV, or 5% of r²SCAN+rVV10's value.", "zero_point_term_to_add_eV": {"r²SCAN+rVV10": -0.02}}, {"quantity": "adsorption energy", "definition": "The energy of the path's start less that of the reactants apart. It's negative where the gas binds, before it reacts. Only places near the reacting sites were searched.", "eV": {"r²SCAN+rVV10": -0.57, "CCSD(T) on a cluster": -0.49, "HSE06-D3(BJ)": -0.51, "rev-vdW-DF2": -0.53, "RPBE": -0.16, "ωB97M-V on a cluster": -0.5}, "agreement": "The slab's 3 methods with dispersion agree on the sign, and span 0.06 eV, or 11% of r²SCAN+rVV10's value. RPBE, without dispersion, has the same sign as r²SCAN+rVV10.", "zero_point_term_to_add_eV": {"r²SCAN+rVV10": 0.08}}, {"quantity": "reaction energy", "definition": "The energy of the products apart less that of the reactants apart. It's negative where the step releases energy. The surface after was relaxed from this path's end, and may not be in its lowest form.", "eV": {"r²SCAN+rVV10": -6.64, "CCSD(T) on a cluster": -6.64, "HSE06-D3(BJ)": -6.32, "rev-vdW-DF2": -6.24, "RPBE": -7.02, "ωB97M-V on a cluster": -6.63}, "agreement": "The slab's 3 methods with dispersion agree on the sign, and span 0.40 eV, or 6% of r²SCAN+rVV10's value. RPBE, without dispersion, has the same sign as r²SCAN+rVV10.", "zero_point_term_to_add_eV": {"r²SCAN+rVV10": 0.02}}, {"quantity": "reaction energy before anything leaves", "definition": "The energy of the path's end less that of the reactants apart.", "eV": {"r²SCAN+rVV10": -7.31, "CCSD(T) on a cluster": -7.3, "HSE06-D3(BJ)": -7.02, "rev-vdW-DF2": -6.89, "RPBE": -7.0, "ωB97M-V on a cluster": -7.28}, "agreement": "The slab's 3 methods with dispersion agree on the sign, and span 0.42 eV, or 6% of r²SCAN+rVV10's value. RPBE, without dispersion, has the same sign as r²SCAN+rVV10.", "zero_point_term_to_add_eV": {"r²SCAN+rVV10": 0.06}}, {"quantity": "desorption energy of what leaves", "definition": "The energy of the products apart less that of the path's end. It includes the surface's relaxation afterwards, and no barrier to it was searched for.", "eV": {"r²SCAN+rVV10": 0.67, "CCSD(T) on a cluster": 0.66, "HSE06-D3(BJ)": 0.69, "rev-vdW-DF2": 0.65, "RPBE": -0.02, "ωB97M-V on a cluster": 0.65}, "agreement": "The slab's 3 methods with dispersion agree on the sign, and span 0.04 eV, or 6% of r²SCAN+rVV10's value.", "zero_point_term_to_add_eV": {"r²SCAN+rVV10": -0.04}}], "rate_constants": {"about": "log₁₀ of rates in s⁻¹ over one saddle at one site, by harmonic transition-state theory. Each takes its method's energies, and r²SCAN+rVV10's quantum vibrations of the atoms that the zero-point terms cover, with those under 50 cm⁻¹ raised to that. The spread is that of the methods with dispersion. It isn't the whole error, since tunnelling, other paths, anharmonic motion and the other atoms' entropy are left out. None is given where a barrier is too low for the theory, or from a molecule that the method binds by under 3kT. They haven't been checked against measurements, and aren't rates of growth or etching.", "tables": [{"of": "From the gas over the saddle. It's for a free site and an ideal gas at 1 Torr, and holds while adsorbed molecules mostly desorb again. None is given where they would mostly fill the site.", "rates": [{"celsius": 25, "log10_per_second": {"r²SCAN+rVV10": -8.2, "CCSD(T) on a cluster": -13.2, "HSE06-D3(BJ)": -12.9, "rev-vdW-DF2": -8.4, "RPBE": -20.4, "ωB97M-V on a cluster": -13.9}, "spread_in_decades": 5.7}, {"celsius": 250, "log10_per_second": {"r²SCAN+rVV10": -4.3, "CCSD(T) on a cluster": -7.2, "HSE06-D3(BJ)": -7.0, "rev-vdW-DF2": -4.4, "RPBE": -11.3, "ωB97M-V on a cluster": -7.6}, "spread_in_decades": 3.3}, {"celsius": 600, "log10_per_second": {"r²SCAN+rVV10": -2.1, "CCSD(T) on a cluster": -3.8, "HSE06-D3(BJ)": -3.7, "rev-vdW-DF2": -2.2, "RPBE": -6.3, "ωB97M-V on a cluster": -4.0}, "spread_in_decades": 1.9}]}, {"of": "From the path's start over the saddle. The molecule can desorb instead, so this doesn't rank gases by how readily they react.", "rates": [{"celsius": 25, "log10_per_second": {"r²SCAN+rVV10": -5.9, "CCSD(T) on a cluster": -9.6, "HSE06-D3(BJ)": -9.7, "rev-vdW-DF2": -5.4, "RPBE": -11.2, "ωB97M-V on a cluster": -10.5}, "spread_in_decades": 5.1}, {"celsius": 250, "log10_per_second": {"r²SCAN+rVV10": 1.6, "CCSD(T) on a cluster": -0.6, "HSE06-D3(BJ)": -0.6, "rev-vdW-DF2": 1.8, "RPBE": null, "ωB97M-V on a cluster": -1.1}, "spread_in_decades": 2.9}, {"celsius": 600, "log10_per_second": {"r²SCAN+rVV10": 5.6, "CCSD(T) on a cluster": 4.3, "HSE06-D3(BJ)": 4.2, "rev-vdW-DF2": 5.7, "RPBE": null, "ωB97M-V on a cluster": 4.0}, "spread_in_decades": 1.7}]}, {"of": "Backwards from the path's end over the saddle. The molecule can desorb instead, so this doesn't rank gases by how readily they react.", "rates": [{"celsius": 25, "log10_per_second": {"r²SCAN+rVV10": -120.8, "CCSD(T) on a cluster": -125.6, "HSE06-D3(BJ)": -120.5, "rev-vdW-DF2": -113.9, "RPBE": null, "ωB97M-V on a cluster": -126.0}, "spread_in_decades": 12.1}, {"celsius": 250, "log10_per_second": {"r²SCAN+rVV10": -64.2, "CCSD(T) on a cluster": -66.9, "HSE06-D3(BJ)": -64.1, "rev-vdW-DF2": -60.3, "RPBE": null, "ωB97M-V on a cluster": -67.2}, "spread_in_decades": 6.9}, {"celsius": 600, "log10_per_second": {"r²SCAN+rVV10": -34.2, "CCSD(T) on a cluster": -35.8, "HSE06-D3(BJ)": -34.1, "rev-vdW-DF2": -31.8, "RPBE": null, "ωB97M-V on a cluster": -36.0}, "spread_in_decades": 4.2}]}]}, "notes": ["A separate search over sites and conformers found no product of this equation alone that lies more than 0.05 eV below this path's."], "states": {"about": "All of these are r²SCAN+rVV10's, unless a key names another method. An atom's number is its place in the cell, and a bonded neighbour is any atom within about 1.3 times the sum of the covalent radii, which at a saddle can be a mere contact. Energies count from the surface before the step, with any arriving gas far away. An imaginary wavenumber is from DFT's curvature along a direction that the optimiser's model gave, so its size is roughly a lower limit. Stiff vibrations are the harmonic ones above 1300 cm⁻¹, of the atoms around the reacting bonds alone. A slab's gap and edges are those of the whole thin slab at its k-points, surface states and underside included, so they aren't the material's own. Those points omit Γ, so they can overstate even the slab's gap, and serve only to compare states. Where a molecule has no bound empty level, its LUMO is a state of its box. The dipole is the whole cell's, and is positive where its positive end is on top. Bader's charges are left out where their basins were doubtful, and on a slab with covalent bonds between like atoms, where their signs can mislead. Hirshfeld's are on another scale, and are usually several times smaller. ", "in_order": [{"state": "the surface before the step", "is": "a minimum", "lengths_Å": {"Si49–Si46": 2.47}, "stiff_vibrations_per_cm": [3680, 3716, 3812], "bonded_neighbours_Å": {"Si46": "Si37 2.36, Si39 2.37, Si28 2.47, Si49 2.47", "Si49": "O84 1.64, O89 1.64, O86 1.64, Si46 2.47"}, "hirshfeld_charges_e": {"Si46": 0.01, "Si49": 0.43}, "gap_eV": {"r²SCAN+rVV10": 2.07, "HSE06-D3(BJ)": 2.5}, "band_edges_from_the_vacuum_eV": {"r²SCAN+rVV10": {"highest_filled": -5.21, "lowest_empty": -3.14}, "HSE06-D3(BJ)": {"highest_filled": -5.47, "lowest_empty": -2.96}}, "dipole_e_Å": 0.06}, {"state": "the arriving gas", "is": "a molecule of H₂O₂", "lengths_Å": {"O92–O93": 1.45}, "stiff_vibrations_per_cm": [1326, 1430, 3721, 3733], "bonded_neighbours_Å": {"O92": "H94 0.97, O93 1.45", "O93": "H95 0.97, O92 1.45"}, "hirshfeld_charges_e": {"O92": -0.16, "O93": -0.16}, "homo_lumo_gap_eV": {"r²SCAN+rVV10": 5.91, "HSE06-D3(BJ)": 7.35}}, {"state": "the path's start", "is": "a minimum", "energy_eV": -0.57, "lengths_Å": {"Si49–O92": 3.67, "Si46–O93": 5.97, "O92–O93": 1.45, "Si49–Si46": 2.46}, "stiff_vibrations_per_cm": [1342, 1514, 3338, 3473, 3676, 3699, 3765], "bonded_neighbours_Å": {"Si46": "Si37 2.36, Si39 2.36, Si49 2.46, Si28 2.46", "Si49": "O84 1.62, O86 1.64, O89 1.66, Si46 2.46", "O92": "H94 0.97, O93 1.45", "O93": "H95 0.98, O92 1.45"}, "hirshfeld_charges_e": {"Si46": 0.01, "Si49": 0.43, "O92": -0.1, "O93": -0.16}, "gap_eV": {"r²SCAN+rVV10": 2.07, "HSE06-D3(BJ)": 2.5}, "dipole_e_Å": -0.21}, {"state": "the saddle", "is": "a saddle", "energy_eV": 0.5, "lengths_Å": {"Si49–O92": 2.86, "Si46–O93": 3.05, "O92–O93": 1.54, "Si49–Si46": 2.75}, "angles_deg": {"O93–O92–Si49": 38, "Si46–Si49–O92": 109, "O92–O93–Si46": 167, "Si49–Si46–O93": 38}, "imaginary_wavenumber_per_cm": 201, "stiff_vibrations_per_cm": [3158, 3586, 3605, 3766, 3828], "bonded_neighbours_Å": {"Si46": "Si39 2.35, Si37 2.37, Si28 2.50, Si49 2.75", "Si49": "O84 1.64, O89 1.65, O86 1.66, O93 1.91, Si46 2.75", "O92": "H94 0.98, O93 1.54", "O93": "H95 1.00, O92 1.54, Si49 1.91"}, "hirshfeld_charges_e": {"Si46": 0.01, "Si49": 0.43, "O92": -0.1, "O93": -0.04}, "gap_eV": {"r²SCAN+rVV10": 1.58, "HSE06-D3(BJ)": 2.25}, "dipole_e_Å": 0.06}, {"state": "the path's end", "is": "a minimum", "energy_eV": -7.31, "lengths_Å": {"Si49–O92": 1.65, "Si46–O93": 1.65, "O92–O93": 2.7, "Si49–Si46": 5.27}, "stiff_vibrations_per_cm": [3375, 3671, 3788, 3839, 3870], "bonded_neighbours_Å": {"Si46": "O93 1.65, Si28 2.33, Si37 2.35, Si39 2.35", "Si49": "O89 1.62, O86 1.62, O84 1.62, O92 1.65", "O92": "H94 0.97, Si49 1.65", "O93": "H95 0.98, Si46 1.65"}, "hirshfeld_charges_e": {"Si46": 0.15, "Si49": 0.56, "O92": -0.24, "O93": -0.27}, "gap_eV": {"r²SCAN+rVV10": 2.09, "HSE06-D3(BJ)": 2.53}, "dipole_e_Å": 0.1}, {"state": "the surface after the step", "is": "a minimum", "lengths_Å": {"Si46–O93": 1.67}, "stiff_vibrations_per_cm": [3791], "bonded_neighbours_Å": {"Si46": "O93 1.67, Si28 2.34, Si39 2.34, Si37 2.34", "O93": "H95 0.96, Si46 1.67"}, "hirshfeld_charges_e": {"Si46": 0.15, "O93": -0.26}, "gap_eV": {"r²SCAN+rVV10": 2.09, "HSE06-D3(BJ)": 2.53}, "band_edges_from_the_vacuum_eV": {"r²SCAN+rVV10": {"highest_filled": -5.27, "lowest_empty": -3.18}, "HSE06-D3(BJ)": {"highest_filled": -5.5, "lowest_empty": -2.97}}, "dipole_e_Å": 0.03}, {"state": "the leaving gas", "is": "a molecule of SiH₄O₄", "lengths_Å": {"Si49–O92": 1.63}, "stiff_vibrations_per_cm": [3853, 3853, 3858, 3860], "bonded_neighbours_Å": {"Si49": "O92 1.63, O89 1.63, O86 1.63, O84 1.63", "O92": "H94 0.96, Si49 1.63"}, "hirshfeld_charges_e": {"Si49": 0.55, "O92": -0.31}, "homo_lumo_gap_eV": {"r²SCAN+rVV10": 7.21, "HSE06-D3(BJ)": 7.94}}]}, "structures": {"about": "Positions in Å of the reacting groups and the atoms that hold them, with the vacuum along +z. The minima and saddles are r²SCAN+rVV10's. The slab is periodic in its plane, so two bonded atoms may be printed a cell apart.", "the path's start": "Si28 5.76 4.04 11.24; Si37 3.82 1.30 13.05; Si39 7.70 1.30 13.01; Si46 5.76 2.63 13.26; Si49 5.58 2.88 15.70; O84 6.06 1.45 16.30; H85 6.77 1.49 16.98; O86 4.00 3.02 16.09; H88 3.64 2.21 16.47; O89 6.45 3.93 16.64; H91 6.12 4.84 16.67; O92 8.07 1.75 18.15; O93 7.93 3.03 18.81; H94 8.93 1.85 17.72; H95 7.38 3.50 18.14", "the saddle": "Si28 5.76 4.01 11.28; Si37 3.84 1.31 13.07; Si39 7.69 1.31 13.03; Si46 5.78 2.64 13.38; Si49 5.42 2.78 16.10; O84 5.58 1.33 16.85; H85 6.44 1.18 17.25; O86 3.77 2.75 15.87; H88 3.40 1.88 16.10; O89 5.54 4.10 17.09; H91 4.68 4.44 17.37; O92 7.97 2.73 17.39; O93 7.32 2.90 16.00; H94 8.86 2.47 17.07; H95 7.46 3.88 15.86", "the path's end": "Si28 5.77 4.08 11.01; Si37 3.85 1.33 12.93; Si39 7.68 1.35 12.93; Si46 5.76 2.69 12.89; Si49 5.45 3.31 18.12; O84 5.85 2.14 19.16; H85 5.92 2.37 20.09; O86 3.87 3.68 18.02; H88 3.30 3.12 17.47; O89 6.22 4.67 18.58; H91 5.93 5.49 18.18; O92 5.91 2.73 16.65; O93 5.75 3.75 14.15; H94 6.62 2.07 16.65; H95 5.78 3.39 15.07"}, "run_times": ["relaxations with the learned potential PET-MAD and D3(BJ), 2 runs (85 to 91 atoms): 46 to 390 s each on 8 vCPUs (AMD EPYC).", "search for the lowest product with the learned potential PET-MAD and D3(BJ), 3 runs (88 to 95 atoms): 271 to 696 s each on 16 vCPUs (AMD EPYC, Intel Xeon).", "search for the step's paths with the learned potential PET-MAD and D3(BJ) (95 atoms): 4,226 s on 16 vCPUs (AMD EPYC).", "starts for a second search with the learned potential PET-MAD and D3(BJ) (95 atoms): 423 s on 8 vCPUs (AMD EPYC).", "searches for saddles and their ends with a learned potential, and not DFT (95 atoms): 56 s on one shared H100.", "first guesses at the step's saddles with the learned potential PET-MAD and D3(BJ) (95 atoms): 596 s on 16 vCPUs (AMD EPYC).", "relaxations with a learned potential, and not DFT (86 atoms): 18 s on one shared H100.", "checks of the proposed structures with the learned potential PET-MAD and D3(BJ) (95 atoms): 106 s on 8 vCPUs (Intel Xeon).", "single points of a molecule or a capped cluster in HSE06-D3(BJ), ωB97M-V, r²SCAN+rVV10, in a triple-zeta basis, in PySCF, 7 runs (4 to 24 atoms): 19 to 358 s each on 8 vCPUs (AMD EPYC, Intel Xeon).", "CCSD(T) of a molecule or a capped cluster in a triple-zeta basis, with MP2 in a quadruple-zeta one, in PySCF, 4 runs (20 to 24 atoms): 522 to 2,585 s each on 16 vCPUs (AMD EPYC, Intel Xeon).", "CCSD(T) of a molecule or a capped cluster in a triple-zeta basis, with MP2 in a quadruple-zeta one, in PySCF, 3 runs (4 to 15 atoms): 10 to 171 s each on 8 vCPUs (AMD EPYC)."]}